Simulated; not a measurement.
{"formula": "BaS", "space_group": "Fm-3m", "property": "point defect", "of": {"defect": "interstitial Li"}, "method": {"name": "HSE06 supercell at one k-point, with the atoms held where r²SCAN+rVV10 left them after a search in PBEsol, and corrected for its size", "program": "VASP 6.6.1, with our DFT code for the band gap and the permittivities, and pydefect 0.10.1 for the correction"}, "notes": ["Charges from +1 to −1 were calculated, in a supercell of 54 atoms whose images lie 13.6 Å apart. There, at one mean-value k-point, away from Γ, VASP relaxed four defect structures with PBEsol, and then, with r²SCAN+rVV10, the best at each charge that the defect held. A relaxation stops, often at its first step in the second functional, once it is predicted to gain under 4 meV more in the first or 8 meV in the second, and that gain is counted. One that runs out of steps may have up to 50 meV left. The size correction (after Kumagai and Oba) uses a static permittivity of 12.7.", "Only its likeliest places were calculated, so a lower one may have been missed. Only the nearest neighbours are listed, so longer bonds may be left out.", "The remaining notes are on the crystal's structure and ground state.", "The gap in r²SCAN+rVV10 is typically 20 to 30% too narrow, by our tests."], "caution": "Some of these results are doubtful; see the notes after them.", "values": {"host_band_gap_eV": 3.12, "stable_charges": [1, 0], "transition_levels": [{"charges": "+1/0", "above_valence_band_eV": 3.08, "below_conduction_band_eV": 0.04, "kind": "shallow donor"}]}, "structure": {"cell": {"a": 6.392}, "sites": [["Ba", "4a", 0, 0, 0], ["S", "4b", 0.5, 0.5, 0.5]], "relaxed_in": "r²SCAN+rVV10", "starting_structure": "a measured one from the Crystallography Open Database"}, "ground_state": {"method": "r²SCAN+rVV10", "program": "our DFT code", "energy_above_hull_meV_per_atom": 0, "magnetic_order": "none"}, "notes_on_the_results": {"notes": ["VASP then ran HSE06 on two of the defect's structures and on the perfect cell, with the atoms held. Those are the states that were stable in r²SCAN or might become so, and the hybrid hasn't tested any other charge. The valence-band top is the perfect cell's highest level, moved by r²SCAN's step from its k-point to the true top, and the gap of 3.1 eV is HSE06's by our DFT code.", "As the Fermi level rises through the gap, the defect's charge goes from +1 to 0. (+1/0) is shallow: no deeper state of its electron was found, and a hydrogen-like model with a calculated band mass of 0.42 free-electron masses binds it by roughly 0.035 eV. No negative state was found to be stable in the gap.", "Counting from the valence-band top, the study from r²SCAN+rVV10's energies, in the same gap, has (+1/0) shallow, about 0.035 eV from the conduction-band bottom by a hydrogen-like model.", "At a charge of +1, it has 4 S at 2.55 Å and 4 Ba at 3.00 Å.", "In HSE06 some of the charge is in a band at a charge of 0, so that state is left out.", "These further numbers aren't settled. A state at a charge of 0 isn't counted, since some of the charge is in a band. If it is counted, then by HSE06's own states, at +1 and 0, (+1/0) lies 0.03 eV inside the conduction band. The energy of so spread an electron depends on the cell. At its one k-point, the perfect crystal's lowest empty level lies 0.27 eV above the conduction-band bottom, and the electron gains up to 0.07 eV by exchange with itself.", "A shallow level's depth isn't the hybrid's own, since the model takes its mass and permittivity from the study in r²SCAN. HSE06 often makes so wide a gap too narrow, by a few tenths of an eV or, in the widest, by over 2 eV, so levels may lie further from one edge or both than is given, and one just inside the true gap may be missed."], "on_the_method": {"known_error": "This sort of defect wasn't checked systematically, but donors' levels deeper than 0.1 eV were 0.3 eV from measured ones on average, and anion vacancies' 0.5 eV."}}, "run_times": {"this_property": ["Our DFT code, r²SCAN single point, 2 runs (2 atoms): 4 s (5×5×5 k-mesh) and 4 s (8×8×8 k-mesh) on 4 vCPUs (AMD EPYC).", "Our DFT code, r²SCAN single point with band energies, 3 runs (2 atoms, 5×5×5 k-mesh): from 3 s (bands at 6 k-points) to 5 s (bands at 47 k-points) on 4 vCPUs (AMD EPYC), summing to 12 s.", "Our DFT code, HSE06 single point with band energies (2 atoms, 5×5×5 k-mesh, bands at 2 k-points): 10 s on 16 vCPUs (Intel Xeon).", "Our DFT code, r²SCAN single point with band energies (2 atoms, 7×7×7 k-mesh, bands at 4 k-points): 4 s on 4 vCPUs (Intel Xeon).", "Our DFT code, r²SCAN DFPT Γ-point phonons, permittivity and Born charges with their ground state (2 atoms, 6×6×6 k-mesh, further k-points of its own for the field's response): 11 s on 4 vCPUs (Intel Xeon).", "pydefect, finite-size charge corrections, 5 runs: 2 s each on 4 vCPUs (AMD EPYC), summing to 10 s.", "Its runs, timed or not, include those on the perfect crystal, and the semilocal search for the defect's structures."]}}